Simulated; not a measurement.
{"formula": "InSiSe3", "space_group": "P-31m", "property": "Seebeck coefficient against doping and temperature", "of": {"carriers": "holes"}, "method": {"name": "Boltzmann equation at a constant relaxation time, on r²SCAN's bands with spin–orbit coupling and without rVV10", "program": "The DFT code and BoltzTraP2 26.3.1"}, "notes": ["BoltzTraP2 interpolated the bands from 198 k-points that symmetry leaves distinct, and misses further points near the edges by about 1 meV.", "Each mass is that of one parabolic band with as many holes and the same conductivity or Seebeck coefficient.", "The values without an axis are for grains of all orientations side by side.", "While one sign of carrier conducts, the coefficient depends on how the relaxation time changes with energy, and not on its length. The second set of values has scattering in proportion to the density of states, which in doped crystals missed measurements by more, nearly always falling short, and sometimes had the wrong sign.", "The highest power factor is sought among the dopings of 10¹⁷ to 10²¹ per cm³ that give the coefficient the carriers' own sign, and leave the Fermi level within 0.5 eV of the gap.", "Doping only moves the Fermi level in the static crystal's bands, which is crude at 10²¹ per cm³. Phonon drag and polarons are left out, and whether the crystal can be so doped or so heated isn't calculated.", "The remaining notes are on the crystal's structure and ground state.", "The gap in r²SCAN+rVV10 is typically 20 to 30% too narrow, by our tests."], "caution": "Some of these results are doubtful; see the notes after them.", "values": {"net_doping_per_cm3": [1e+18, 1e+19, 1e+20, 1e+21], "seebeck_coefficient_microvolt_per_K": {"300 K": [627, 429, 234, 74], "600 K": [706, 508, 311, 128], "900 K": [744, 552, 354, 163]}, "seebeck_coefficient_with_scattering_by_density_of_states_microvolt_per_K": {"300 K": [599, 400, 204, 43], "600 K": [664, 466, 269, 84], "900 K": [422, 502, 308, 116]}, "seebeck_coefficient_by_axis_microvolt_per_K": {"a": {"300 K": [660, 461, 264, 90], "600 K": [734, 535, 337, 144], "900 K": [762, 572, 373, 176]}, "c": {"300 K": [607, 409, 213, 56], "600 K": [681, 483, 286, 107], "900 K": [722, 528, 331, 143]}}, "conductivity_over_relaxation_time_1e18_per_ohm_m_s": {"300 K": [0.028, 0.28, 2.8, 27], "600 K": [0.027, 0.27, 2.6, 25], "900 K": [0.024, 0.24, 2.4, 22]}, "conductivity_over_relaxation_time_by_axis_1e18_per_ohm_m_s": {"a": {"300 K": [0.016, 0.16, 1.7, 22], "600 K": [0.019, 0.19, 2.0, 21], "900 K": [0.019, 0.19, 1.9, 19]}, "c": {"300 K": [0.053, 0.52, 5.1, 36], "600 K": [0.041, 0.41, 4.0, 32], "900 K": [0.033, 0.33, 3.2, 27]}}, "undoped_seebeck_coefficient_microvolt_per_K": {"900 K": -477}, "undoped_seebeck_coefficient_with_scattering_by_density_of_states_microvolt_per_K": {"900 K": -667}, "undoped_seebeck_coefficient_by_axis_microvolt_per_K": {"a": {"900 K": -533}, "c": {"900 K": -358}}, "undoped_conductivity_over_relaxation_time_1e18_per_ohm_m_s": {"900 K": 0.0038}, "undoped_conductivity_over_relaxation_time_by_axis_1e18_per_ohm_m_s": {"a": {"900 K": 0.0039}, "c": {"900 K": 0.0036}}, "undoped_carriers_of_each_sign_per_cm3": {"900 K": 2.6e+16}, "fermi_level_below_the_valence_band_top_eV": {"300 K": [-0.13, -0.07, -0.01, 0.12], "600 K": [-0.31, -0.19, -0.07, 0.1], "900 K": [-0.51, -0.33, -0.15, 0.06]}, "conductivity_mass_in_electron_masses": {"300 K": [1.0, 1.0, 1.0, 1.0], "600 K": [1.1, 1.1, 1.1, 1.1], "900 K": [1.2, 1.2, 1.2, 1.3]}, "seebeck_mass_in_electron_masses": {"300 K": [2.8, 2.8, 2.7, 2.6], "600 K": [2.6, 2.6, 2.6, 2.5], "900 K": [2.4, 2.4, 2.4, 2.3]}, "highest_power_factor_over_relaxation_time_1e10_W_per_m_K2_s": {"300 K": 18, "600 K": 42, "900 K": 58}, "doping_at_that_power_factor_per_cm3": {"300 K": 3e+20, "600 K": 7e+20, "900 K": 9e+20}, "seebeck_coefficient_at_that_power_factor_microvolt_per_K": {"300 K": 141, "600 K": 159, "900 K": 175}, "gap_of_these_bands_eV": 1.27}, "structure": {"cell": {"a": 6.519, "c": 6.788}, "sites": [["In", "2c", "1/3", "2/3", 0], ["Si", "2e", 0, 0, 0.1677], ["Se", "6k", 0.3362, 0, 0.2608]], "relaxed_in": "r²SCAN+rVV10", "starting_structure": "a calculated one, made by putting other elements into a structure from the Materials Project or the Crystallography Open Database and relaxing it with the learned potential PET-OMat"}, "ground_state": {"method": "r²SCAN+rVV10", "program": "dft", "energy_above_hull_meV_per_atom": 0, "magnetic_order": "none"}, "notes_on_the_results": {"notes": ["The bands have a gap of 1.27 eV, against a gap of 1.29 eV without spin–orbit coupling.", "Within 0.3 eV of their top, the valence bands have maxima at a point near k = (0.39, 0.22, 0.15) (2 valleys), at a point near k = (0.33, 0.33, 0.1) (2 valleys, 0.06 eV lower) and at A (one valley, 0.15 eV lower). Here k is in the reciprocal axes of the conventional cell. Valleys with a barrier of under 15 meV between them count as one.", "At 900 K and light doping, the undoped crystal's own electrons and holes shrink the second set's values, which then hang on the gap.", "The undoped values hang on the gap, and the coefficient above all on the assumption that electrons and holes have the same relaxation time. At 900 K they hold only for a perfect crystal, since a real one's defects can outnumber so few carriers. At 300 and 600 K the gap is too wide for the sums to give them."], "on_the_method": {"known_error": "In our only tests with gaps over 1 eV in r²SCAN, on three oxides and TiCoSb, whose gaps reach 2.2 eV, it fell short of all 14 measured coefficients, typically by a third."}}, "run_times": {"this_property": ["r²SCAN single point, 2 runs (10 atoms): 7 s (4×4×4 k-mesh) and 15 s (192 k-points) on 4 vCPUs (Intel Xeon).", "r²SCAN single point with band energies, 3 runs (10 atoms, 4×4×4 k-mesh): from 7 s (bands at 15 k-points) to 13 s (bands at 55 k-points) on 4 vCPUs (Intel Xeon 6975P-C), summing to 30 s.", "r²SCAN+SOC single point with band energies, 4 runs (10 atoms, 4×4×4 k-mesh): from 8 s (bands at 3 k-points) to 45 s (bands at 122 k-points) on 16 vCPUs (AMD EPYC), summing to 94 s.", "BoltzTraP2, band interpolation and Boltzmann transport (10 atoms, 9 bands, 198 irreducible k-points): 12 s on 4 vCPUs (AMD EPYC).", "BoltzTraP2, band interpolation and search for valleys (10 atoms, 9 bands, 198 irreducible k-points): 8 s on 4 vCPUs (AMD EPYC).", "Together these used 30 vCPU-minutes."]}}